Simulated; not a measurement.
{"formula": "Tl2Mn3S6", "space_group": "C2/m", "property": "band gap", "method": {"name": "HSE06, without phonons or spin–orbit coupling", "program": "dft", "known_error": "In our tests HSE06 and r²SCAN disagreed on which magnets are half-metals, as on Co₂MnSi and Co₂FeSi, and we have no test of one spin's gap against measurement."}, "notes": ["HSE06 exaggerates a metal's splitting of the spins, and can make a half-metal of one that really has no such gap, or no moments.", "The calculation keeps the crystal's symmetry, so it could miss a gap that needs orbitals or charges to order, or atoms to pair.", "The remaining notes are on the crystal's structure and ground state.", "Without a U, r²SCAN can turn an insulating sulfide or selenide with moments into a metal, as r²SCAN did GaV₄S₈ in our tests, though most such metals had no gap in HSE06 either.", "r²SCAN can give a metal moments that are too large, or that the real one lacks, and can choose the wrong order."], "structure": {"cell": {"a": 6.109, "b": 10.599, "c": 7.689, "beta": 105.54}, "sites": [["Tl", "4g", 0, 0.1661, 0], ["Mn", "2c", 0, 0, 0.5], ["Mn", "4h", 0, 0.3311, 0.5], ["S", "4i", 0.2741, 0, 0.3254], ["S", "8j", 0.2274, 0.1659, 0.6791]], "relaxed_in": "r²SCAN", "starting_structure": "a calculated one from the Alexandria database"}, "values": {"band_gap_eV": 0.0, "gap_of_one_spin_eV": 2.0}, "ground_state": {"method": "r²SCAN", "program": "dft", "energy_above_hull_meV_per_atom": 4, "band_gap_eV": 0.0, "band_gap_with_spin_orbit_eV": 0.0, "magnetic_order": "ferromagnetic"}, "notes_on_the_results": {"notes": ["It is a half-metal in HSE06: the minority spin has a gap of 2.00 eV, with the Fermi level about 0.4 eV above the gap's lower edge.", "In r²SCAN it is a half-metal too."]}, "run_times": {"this_property": ["HSE06 single point with band energies, 2 runs (11 atoms, 80 k-points, bands at 14 k-points, spin-polarised): 62 s to 5.8 min each on 16 vCPUs (AMD EPYC).", "PBEsol+U single point, 6 runs (11 atoms, 12 k-points, spin-polarised): 3 to 7 s each on 4 vCPUs (AMD EPYC), summing to 33 s.", "PBEsol+U search for the lowest filling of the orbitals (11 atoms, 12 k-points, spin-polarised, light settings): 6 s on 4 vCPUs (AMD EPYC).", "Together these used 1.9 vCPU-hours."]}}